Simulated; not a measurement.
{"formula": "Ba2ScInSe5", "space_group": "Cmc2_1", "property": "band gap", "method": {"name": "HSE06, without phonons or spin–orbit coupling, but for the values that name the coupling", "program": "dft", "known_error": "In our tests on 150 semiconductors to which it gave 1 to 4 eV, HSE06 missed the measured gap by 0.3 eV on average, and was up to about 1 eV too narrow in ionic ones."}, "notes": ["The change that spin–orbit coupling makes to the gap is from HSE06 made self-consistent with it.", "In our tests on 16 gaps under 4 eV, HSE06 with the coupling was 0.2 eV narrower than measured on average, and it can be 1 eV narrower in an ionic crystal."], "structure": {"cell": {"a": 4.192, "b": 18.625, "c": 13.234}, "sites": [["Ba", "4a", 0, 0.1187, 0], ["Ba", "4a", 0, 0.1349, 0.3726], ["Sc", "4a", 0, 0.2126, 0.665], ["In", "4a", 0, 0.4458, 0.2442], ["Se", "4a", 0, 0.0541, 0.629], ["Se", "4a", 0, 0.2908, 0.0343], ["Se", "4a", 0, 0.3096, 0.3084], ["Se", "4a", 0, 0.3511, 0.683], ["Se", "4a", 0, 0.4952, 0.9155]], "relaxed_in": "r²SCAN+rVV10", "starting_structure": "a calculated one from the Alexandria database"}, "values": {"band_gap_eV": 2.19, "gap_type": "direct", "valence_top_at": "Γ", "conduction_bottom_at": "Γ", "least_direct_gap_eV": 2.19, "band_gap_with_spin_orbit_eV": 2.06, "least_direct_gap_with_spin_orbit_eV": 2.06}, "ground_state": {"method": "r²SCAN+rVV10", "program": "dft", "energy_above_hull_meV_per_atom": 2, "band_gap_eV": 1.74, "magnetic_order": "none"}, "run_times": {"this_property": ["HSE06 single point with band energies, 2 runs (18 atoms, bands at 2 k-points): 32 s (10 k-points) and 38 s (20 k-points) on 16 vCPUs (AMD EPYC).", "r²SCAN+SOC single point with band energies (18 atoms, 20 k-points, with a search for the band edges over many further k-points): 43 s on 16 vCPUs (AMD EPYC).", "HSE06+SOC single point (18 atoms, 10 k-points): 94 s on 32 vCPUs (AMD EPYC).", "r²SCAN single point, 2 runs (18 atoms): 24 s (20 k-points) and 64 s (80 k-points) on 4 vCPUs (AMD EPYC).", "r²SCAN single point with band energies (18 atoms, 20 k-points, bands at 48 k-points): 23 s on 16 vCPUs (AMD EPYC).", "r²SCAN single point with band energies (18 atoms, 20 k-points, bands at 4 k-points): 23 s on 4 vCPUs (AMD EPYC).", "Together these used 94 vCPU-minutes."]}}